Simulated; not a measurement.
{"formula": "Ag2Al2Te3S", "space_group": "C2", "property": "doping limits", "method": {"name": "r²SCAN+rVV10 supercells of the charged native defects, at one k-point, corrected for their size, and set against HSE06's band edges", "program": "VASP 6.6.1, with our DFT code for the band edges and the permittivity, and pydefect 0.10.1 for the correction", "known_error": "Where two crystals' limits differed by 0.75 eV or more, the one with the lower value had reached the higher measured carrier density in 26 of 26 p-type pairs, mostly against three oxides, and 36 of 47 n-type ones, and in wide gaps the limits can be too hopeful by 0.7 eV or more."}, "notes": ["The limits are from vacancies of Ag, Al, Te and S; interstitial Ag, Al, Te and S; the antisites S on Ag, S on Al, Te on Ag, Te on Al, Ag on S, Ag on Te, Al on S, Al on Te, Al on Ag and Ag on Al. Net charges are in brackets, with any spin. With its electrons paired, each is taken at its usual charges, or, if it has none, at growing charges of both signs, up to one that is too great for it, and beyond 4 only as far as its ions' full charges lead. Unpaired electrons are tried where one of those states has a level for them. A listed state needn't be the defect's stable one anywhere in the gap, and at a high charge may include carriers that the host traps beside it. The supercell has 48 atoms, and its images lie 11.5 Å apart. There, at one mean-value k-point, away from Γ, VASP relaxed 116 defect structures with PBEsol, and then, with r²SCAN+rVV10, each defect's best at each charge that it held. A relaxation stops, often at its first step in the second functional, once it is predicted to gain under 4 meV more in the first or 8 meV in the second, and that gain is counted. One that runs out of steps may have up to 50 meV left. The size correction (after Kumagai and Oba) uses a static permittivity of 8.9 to 9.5 by axis.", "A limit is the Fermi level at which the first of these native defects costs nothing, and says nothing of whether a dopant dissolves or is shallow.", "The remaining notes are on the crystal's structure and ground state.", "r²SCAN+rVV10 puts Cu's and Ag's filled d levels too high, so such a compound's gap is typically 0.6 to 1.1 eV too narrow, and can close."], "structure": {"cell": {"a": 12.931, "b": 6.252, "c": 6.12, "beta": 116.75}, "sites": [["Ag", "4c", 0.1121, 0, 0.8313], ["Al", "4c", 0.1183, 0.4647, 0.3849], ["Te", "2a", 0, 0.7032, 0], ["Te", "4c", 0.2476, 0.2207, 0.2635], ["S", "2b", 0, 0.2751, 0.5]], "relaxed_in": "r²SCAN+rVV10", "starting_structure": "a calculated one, made by putting other elements into a structure from the Materials Project or the Crystallography Open Database and relaxing it with the learned potential PET-OMat"}, "values": {"host_band_gap_eV": 2.15, "p_type_limit_above_valence_band_eV": -0.03, "n_type_limit_below_conduction_band_eV": 1.01, "growth_for_these_limits": "the best for each doping"}, "ground_state": {"method": "r²SCAN+rVV10", "program": "our DFT code", "energy_above_hull_meV_per_atom": 37, "magnetic_order": "none"}, "notes_on_the_results": {"notes": ["Aligned by the mean electrostatic potential, HSE06's valence-band top lies 0.35 eV below r²SCAN+rVV10's, and its conduction-band bottom 0.12 eV above r²SCAN+rVV10's, whose gap is 1.69 eV with the supercell's settings. These values leave out spin–orbit coupling, which narrows the ground state's gap by 0.09 eV. The chemical potentials are bounded by the crystal's competing phases, calculated in our DFT code with r²SCAN+rVV10 at 0 K. Any lower form of its own formula is ignored. These energies put the crystal 37 meV per atom above its competing phases of other formulas, so it is taken as level with them, which narrows the chemical potentials' range or fixes them.", "p-type limit: −0.03 eV, counted from the valence-band top into the gap, and so inside the band. Only with the Fermi level there would Al on Ag (2+) cost nothing. By HSE06's edges that is too near the edge to tell whether p-type doping is hindered. This is with chemical potentials, counted from the elements at 0 K, of −0.12 eV for Ag, −1.47 eV for Al, 0.00 eV for Te and −1.12 eV for S, in equilibrium with elemental Te, solid Ag₂Te from the Materials Project, solid Al₂S₃ from the Materials Project and solid AgAlTe₂ from the Materials Project.", "In that growth, with the Fermi level at the valence-band top, the formation energies, in the order in which the donors would pin it, are 0.07 eV for Al on Ag (2+), 0.13 eV for interstitial Ag (+), 0.98 eV for Te on Ag (2+, spin 1/2), 1.48 eV for interstitial Al (3+), 2.03 eV for Te on Ag (3+), 1.39 eV for the S vacancy (2+), 1.64 eV for the Te vacancy (2+), 3.02 eV for Ag on S (3+), 1.06 eV for Te on Ag (+), 2.26 eV for interstitial Al (2+, spin 1/2), 3.49 eV for Al on S (3+), 2.35 eV for Ag on S (2+, spin 1/2), 1.23 eV for Te on Al (+), 1.31 eV for Al on Ag (+, spin 1/2), 3.96 eV for Al on Te (3+), 1.62 eV for Ag on S (+), 3.42 eV for Al on S (2+, spin 1/2), 1.98 eV for Ag on Te (+), 4.28 eV for Al on Te (2+, spin 1/2), 2.49 eV for S on Ag (+), 2.71 eV for the Te vacancy (+, spin 1/2), 2.73 eV for the S vacancy (+, spin 1/2), 2.99 eV for S on Al (+), 3.65 eV for Al on S (+) and 3.77 eV for Al on Te (+). Where a defect costs more at a greater charge, by these energies it never takes that charge with the Fermi level in the gap. Al on Ag (2+) has 1 S at 2.37 Å and 3 Te at 2.63 to 2.67 Å, where Ag had 1 S at 2.55 Å and 3 Te at 2.76 to 2.82 Å.", "n-type limit: 1.01 eV, counted from the conduction-band bottom into the gap. With the Fermi level there, the Ag vacancy (−) costs nothing. This is with chemical potentials, counted from the elements at 0 K, of 0.00 eV for Ag, −1.10 eV for Al, −0.24 eV for Te and −1.36 eV for S, in equilibrium with elemental Ag, solid Ag₂Te from the Materials Project, solid Al₂S₃ from the Materials Project and solid AgAlTe₂ from the Materials Project.", "In that growth, with the Fermi level at the conduction-band bottom, the formation energies, in the order in which the acceptors would pin it, are −1.01 eV for the Ag vacancy (−), −0.93 eV for Ag on Al (2−), −0.86 eV for the Al vacancy (3−), −0.24 eV for the Al vacancy (2−, spin 1/2), 0.10 eV for Ag on Al (−, spin 1/2), 0.70 eV for interstitial S (2−), 0.85 eV for the S vacancy (2−), 0.93 eV for the Te vacancy (2−), 1.50 eV for interstitial Te (2−), 2.59 eV for Ag on Te (3−), 3.67 eV for Ag on Te (4−, spin 1/2), 1.91 eV for Ag on Te (2−, spin 1/2), 0.98 eV for the S vacancy (−, spin 1/2), 3.02 eV for Ag on S (3−), 2.15 eV for Ag on S (2−, spin 1/2), 4.42 eV for Ag on S (4−, spin 1/2), 4.70 eV for Al on S (4−, spin 1/2), 3.84 eV for Al on Te (3−), 3.86 eV for Al on S (3−), 1.29 eV for interstitial S (−, spin 1/2), 1.38 eV for the Te vacancy (−, spin 1/2), 1.50 eV for Ag on Te (−), 3.06 eV for Al on Te (2−, spin 1/2), 3.12 eV for Al on S (2−, spin 1/2), 1.58 eV for Ag on S (−), 1.85 eV for interstitial Te (−, spin 1/2), 2.83 eV for Al on Te (−) and 2.86 eV for Al on S (−). Where a defect costs more at a greater charge, by these energies it never takes that charge with the Fermi level in the gap. Around the Ag vacancy (−), its nearest S (at first 2.55 Å away) moves about 0.1 Å inwards, and its 3 nearest Te (at first 2.76 to 2.82 Å away) move about 0.2 Å inwards.", "S on Ag (3+), S on Ag (2+), S on Al (3+), S on Al (2+), Te on Al (3+), Te on Al (2+), Ag on Te (3+), Ag on Te (2+), Al on S (5+), Al on S (4+), Al on Te (5+) and Al on Te (4+) are left out, since each doesn't hold that charge here, and takes electrons from the valence band or from distant atoms. The Te vacancy (3−) is left out, since it doesn't hold that charge here, and gives electrons to the conduction band or to distant atoms. Whether a defect holds a charge was tested only in PBEsol or r²SCAN, so a state that is left out might be held with the Fermi level between r²SCAN's band edge and HSE06's. The p-type limit lies beyond r²SCAN's own band edge, so such a state could pin the Fermi level sooner. A hole or an electron in a wide orbital that is made of a band's own states is taken to move with that band's edge from r²SCAN to HSE06. The formation energies above include that change, which is 0.69 eV for Te on Ag (3+), 0.69 eV for Ag on S (3+), 0.35 eV for Ag on S (2+, spin 1/2) and 0.12 eV for Ag on S (4−, spin 1/2)."]}, "run_times": {"this_property": ["Our DFT code, r²SCAN single point, 2 runs (8 atoms): 8 s (48 k-points) and 11 s (180 k-points) on 4 vCPUs.", "Our DFT code, r²SCAN single point with band energies, 3 runs (8 atoms): from 8 s (48 k-points, bands at 5 k-points) to 20 s (48 k-points, bands at 106 k-points) on 4 vCPUs, summing to 36 s.", "Our DFT code, HSE06 single point with band energies (8 atoms, 50 k-points, bands at 4 k-points): 2.2 min on 16 vCPUs (AMD EPYC).", "Our DFT code, r²SCAN DFPT Γ-point phonons, permittivity and Born charges with their ground state (8 atoms, 72 k-points, further k-points of its own for the field's response): 76 s on 16 vCPUs (Intel Xeon).", "pydefect, finite-size charge corrections, 170 runs: 2 to 4 s each on 4 vCPUs, summing to 6.3 min.", "Its runs, timed or not, include those on the perfect crystal, and any on an element, but not those behind its hull of competing phases."]}}